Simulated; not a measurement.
{"formula": "Ca2MgWN4", "space_group": "Pmn2_1", "property": "elastic stiffness", "method": {"name": "r²SCAN, from the stresses under strains of about 1% with the atoms relaxed, at 0 K", "program": "dft", "known_error": "In our tests of r²SCAN on semiconductors and insulators without moments, the bulk modulus was typically 6% from the measured one (167 crystals), and the shear modulus 4%, mostly too high (57)."}, "notes": ["The constants are the independent ones, in Voigt's notation, with x along a and y in the plane of a and b.", "The values leave out spin–orbit coupling.", "The remaining notes are on the crystal's structure and ground state.", "The gap in r²SCAN is typically 20 to 30% too narrow, by our tests."], "caution": "Some of these results are doubtful; see the notes after them.", "structure": {"cell": {"a": 7.071, "b": 6.418, "c": 5.427}, "sites": [["Ca", "4b", 0.2471, 0.1762, 0], ["Mg", "2a", 0, 0.3476, 0.4828], ["W", "2a", 0, 0.6616, 0.9754], ["N", "2a", 0, 0.3936, 0.104], ["N", "2a", 0, 0.6379, 0.6376], ["N", "4b", 0.2273, 0.8069, 0.0517]], "relaxed_in": "r²SCAN", "starting_structure": "a calculated one from the Alexandria database"}, "values": {"bulk_modulus_GPa": null, "shear_modulus_GPa": null, "young_modulus_GPa": null, "poisson_ratio": null, "elastically_stable": false, "elastic_constants_GPa": {"C11": 159, "C12": 78.1, "C13": 70.7, "C22": 177, "C23": 93.9, "C33": 109, "C44": 59.4, "C55": 49.8, "C66": -0.9}, "density_g_per_cm3": 4.64}, "ground_state": {"method": "r²SCAN", "program": "dft", "energy_above_hull_meV_per_atom": 35, "magnetic_order": "none"}, "notes_on_the_results": {"notes": ["The crystal is mechanically unstable, and has no moduli: the strain ε₆ lowers its energy. That strain's stiffness is so near zero that a small error could reverse this."]}, "run_times": {"this_property": ["r²SCAN relaxation in a fixed cell for the elastic constants, 7 runs (16 atoms, 72 k-points): from 11 s (3 steps) to 20 s (5 steps) on 16 vCPUs (AMD EPYC), summing to 2.0 min."]}}